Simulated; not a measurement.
{"formula": "NaH", "space_group": "Pm-3m", "property": "spin–orbit splittings at the band edges", "method": {"name": "r²SCAN with spin–orbit coupling", "program": "dft", "known_error": "In our tests on 11 semiconductors with no atom heavier than tellurium, r²SCAN's split-off energies were typically 5% under the measured ones (in Carrier and Wei, arXiv:cond-mat/0403409), while its gaps are usually too narrow, and its spin splittings have had only one test against measurement (Sakano et al., arXiv:1205.3005)."}, "notes": ["The bands, and so the gap, were made self-consistent with spin–orbit coupling, with no atom moved.", "The crystal has an inversion, which with time reversal keeps every level twofold, so no band's spins are split.", "The remaining notes are on the crystal's structure and ground state.", "The gap in r²SCAN is typically 20 to 30% too narrow, by our tests."], "values": {"r²SCAN_gap_without_the_coupling_eV": 1.6, "r²SCAN_gap_with_the_coupling_eV": 1.6, "valence_top_at": "R", "conduction_bottom_at": "X", "valence_spin_splitting_meV": 0, "valence_spin_splitting_coefficient_α_eV_Å": 0, "conduction_spin_splitting_meV": 0, "conduction_spin_splitting_coefficient_α_eV_Å": 0}, "structure": {"cell": {"a": 2.933}, "sites": [["Na", "1a", 0, 0, 0], ["H", "1b", 0.5, 0.5, 0.5]], "relaxed_in": "r²SCAN", "starting_structure": "a calculated one from the Open Quantum Materials Database"}, "ground_state": {"method": "r²SCAN", "program": "dft", "energy_above_hull_meV_per_atom": 156, "magnetic_order": "none"}, "notes_on_the_results": {"notes": ["Without the coupling, neither edge is a threefold level that lies clear of the other bands, so no split-off energy is given.", "The remaining notes are on the crystal's structure and ground state.", "The crystal lies 156 meV per atom above another structure of this formula, a measured one (COD 9008680) in space group Fm-3m."]}, "run_times": {"this_property": ["r²SCAN+SOC single point with band energies (2 atoms, 500 k-points, with a search for the band edges over many further k-points): 5 s on 4 vCPUs (AMD EPYC)."]}}